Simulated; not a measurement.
{"series": "Ions by the loss of CO from MH3(CO), in the gas", "what_changes": "the central atom, M", "about": "These values are gathered from the members' own records, and the series may have further members that aren't given here. A pair of members is compared in the methods that have both. The methods disagree on it if two put it in opposite orders, each by more than any stated margin, and it's otherwise too close to tell if one is within that margin. Signs are counted likewise. A percentage is null where the mean size is within the margin. Agreement between methods doesn't show that they're right.", "quantities": [{"quantity": "the threshold at 0 K of dissociative ionisation, in eV", "methods_and_checks": ["A threshold is the least energy that an electron has to bring for the parts at rest, with no barrier or resonance calculated, and a negative one means that the step gives out energy. Single points in PySCF, in a triple-zeta basis with diffuse functions (quadruple zeta for CCSD(T)), on ωB97X-D3(BJ) structures, with a shared spin–orbit shift and, unless the value is vertical, zero-point energy. A member may never have been made. Each ion has the lowest form that any start reached. Other isomers weren't searched for, and may lie lower. The check that follows covers only the members that are marked as within it. On 16 measured thresholds of dissociative ionisation (of halomethanes, three hydrides and three carbonyls), ωB97M-V is off by a mean of 0.25 eV (2.1%), which passes the limit of 3% that was set beforehand, as do its trends."], "members": [{"member": "e⁻ + BH3(CO) → BH3⁺ + CO + 2 e⁻", "ωB97M-V": 12.92, "PBE0-D3(BJ)": 13.17, "r²SCAN-D4": 13.19, "B2GP-PLYP-D3(BJ)": 12.87, "CCSD(T)": 12.93}, {"member": "e⁻ + AlH3(CO) → AlH3⁺ + CO + 2 e⁻", "ωB97M-V": 10.77, "PBE0-D3(BJ)": 10.75, "r²SCAN-D4": 10.73, "B2GP-PLYP-D3(BJ)": 10.74, "CCSD(T)": 10.85}, {"member": "e⁻ + GaH3(CO) → GaH3⁺ (as loosely held pieces) + CO + 2 e⁻", "note": "GaH3⁺ has 1 stretched or broken Ga–H bond (2.17 Å). Without the long bond, its pieces are GaH2 (Hirshfeld charge +0.82) and H (Hirshfeld charge +0.18). So this value isn't comparable with an intact ion's.", "ωB97M-V": 10.52, "PBE0-D3(BJ)": 10.45, "r²SCAN-D4": 10.56, "B2GP-PLYP-D3(BJ)": 10.45, "CCSD(T)": 10.57}, {"member": "e⁻ + InH3(CO) → InH3⁺ (as loosely held pieces) + CO + 2 e⁻", "note": "InH3⁺ has 1 stretched or broken In–H bond (2.45 Å). Without the long bond, its pieces are InH2 (Hirshfeld charge +0.85) and H (Hirshfeld charge +0.15). So this value isn't comparable with an intact ion's.", "ωB97M-V": 9.87, "PBE0-D3(BJ)": 9.71, "r²SCAN-D4": 9.78, "B2GP-PLYP-D3(BJ)": 9.73, "CCSD(T)": 9.84}], "agreement": {"margin": 0.05, "all methods": {"on_each_member's_sign": {"agree": 4, "disagree": 0}, "on_each_pair's_order": {"agree": 6, "disagree": 0}}, "PBE0-D3(BJ) against ωB97M-V": {"on_each_member's_sign": {"agree": 4, "disagree": 0}, "on_each_pair's_order": {"agree": 6, "disagree": 0}, "mean_difference": 0.0, "mean_absolute_difference_as_percent_of_the_mean_size": 1.1, "mean_absolute_difference_in_changes_between_members_as_percent_of_their_mean_size": 13.6}, "r²SCAN-D4 against ωB97M-V": {"on_each_member's_sign": {"agree": 4, "disagree": 0}, "on_each_pair's_order": {"agree": 6, "disagree": 0}, "mean_difference": 0.045, "mean_absolute_difference_as_percent_of_the_mean_size": 1.0, "mean_absolute_difference_in_changes_between_members_as_percent_of_their_mean_size": 12.3}, "B2GP-PLYP-D3(BJ) against ωB97M-V": {"on_each_member's_sign": {"agree": 4, "disagree": 0}, "on_each_pair's_order": {"agree": 6, "disagree": 0}, "mean_difference": -0.0725, "mean_absolute_difference_as_percent_of_the_mean_size": 0.7, "mean_absolute_difference_in_changes_between_members_as_percent_of_their_mean_size": 3.7}, "CCSD(T) against ωB97M-V": {"on_each_member's_sign": {"agree": 4, "disagree": 0}, "on_each_pair's_order": {"agree": 6, "disagree": 0}, "mean_difference": 0.0275, "mean_absolute_difference_as_percent_of_the_mean_size": 0.4, "mean_absolute_difference_in_changes_between_members_as_percent_of_their_mean_size": 3.9}}}, {"quantity": "the threshold at 0 K of dissociative attachment, with the electron on what remains, in eV", "methods_and_checks": ["A threshold is the least energy that an electron has to bring for the parts at rest, with no barrier or resonance calculated, and a negative one means that the step gives out energy. Single points in PySCF, in a triple-zeta basis with diffuse functions (quadruple zeta for CCSD(T)), on ωB97X-D3(BJ) structures, with a shared spin–orbit shift and, unless the value is vertical, zero-point energy. A member may never have been made. Each ion has the lowest form that any start reached. Other isomers weren't searched for, and may lie lower. Thresholds of attachment aren't checked against measurements."], "members": [{"member": "e⁻ + AlH3(CO) → AlH3⁻ + CO", "ωB97M-V": 0.14, "PBE0-D3(BJ)": 0.03, "r²SCAN-D4": 0.0, "B2GP-PLYP-D3(BJ)": 0.15, "CCSD(T)": 0.03}, {"member": "e⁻ + GaH3(CO) → GaH3⁻ + CO", "ωB97M-V": 0.02, "PBE0-D3(BJ)": 0.01, "r²SCAN-D4": -0.04, "B2GP-PLYP-D3(BJ)": 0.1, "CCSD(T)": -0.01}, {"member": "e⁻ + InH3(CO) → InH3⁻ + CO", "ωB97M-V": -0.29, "PBE0-D3(BJ)": -0.33, "r²SCAN-D4": -0.39, "B2GP-PLYP-D3(BJ)": -0.22, "CCSD(T)": -0.33}], "agreement": {"margin": 0.05, "all methods": {"on_each_member's_sign": {"agree": 1, "disagree": 0, "too_close_to_tell": 2}, "on_each_pair's_order": {"agree": 2, "disagree": 0, "too_close_to_tell": 1}}, "PBE0-D3(BJ) against ωB97M-V": {"on_each_member's_sign": {"agree": 1, "disagree": 0, "too_close_to_tell": 2}, "on_each_pair's_order": {"agree": 2, "disagree": 0, "too_close_to_tell": 1}, "mean_difference": -0.0533, "mean_absolute_difference_as_percent_of_the_mean_size": 35.6, "mean_absolute_difference_in_changes_between_members_as_percent_of_their_mean_size": 23.3}, "r²SCAN-D4 against ωB97M-V": {"on_each_member's_sign": {"agree": 1, "disagree": 0, "too_close_to_tell": 2}, "on_each_pair's_order": {"agree": 2, "disagree": 0, "too_close_to_tell": 1}, "mean_difference": -0.1, "mean_absolute_difference_as_percent_of_the_mean_size": 66.7, "mean_absolute_difference_in_changes_between_members_as_percent_of_their_mean_size": 18.6}, "B2GP-PLYP-D3(BJ) against ωB97M-V": {"on_each_member's_sign": {"agree": 2, "disagree": 0, "too_close_to_tell": 1}, "on_each_pair's_order": {"agree": 2, "disagree": 0, "too_close_to_tell": 1}, "mean_difference": 0.0533, "mean_absolute_difference_as_percent_of_the_mean_size": 35.6, "mean_absolute_difference_in_changes_between_members_as_percent_of_their_mean_size": 16.3}, "CCSD(T) against ωB97M-V": {"on_each_member's_sign": {"agree": 1, "disagree": 0, "too_close_to_tell": 2}, "on_each_pair's_order": {"agree": 2, "disagree": 0, "too_close_to_tell": 1}, "mean_difference": -0.06, "mean_absolute_difference_as_percent_of_the_mean_size": 40.0, "mean_absolute_difference_in_changes_between_members_as_percent_of_their_mean_size": 18.6}}}]}